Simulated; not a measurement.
{"formula": "CsCeBr4", "space_group": "Cmcm", "property": "magnetic ground state among collinear orders", "method": {"name": "r²SCAN+U (U = 1 eV on Ce)", "program": "dft", "known_error": "On oxides and halides of Ce and uranium we have tested it on only two measured magnets, which are too few to give its error."}, "notes": ["The moments are spins alone, and a site's is that within a sphere whose radius is about 0.4 of its atom's shortest bond.", "The electrons with a U may settle in several states, and this is the lowest that a search found in this cell. The moment on Ce is the spin alone, without the orbital moment, which opposes the spin and is usually larger.", "In our tests on UO₂, CeO₂ and CeF₃, the gap in r²SCAN+U was about 1 to 3 eV too narrow (against the measured gaps in Chen and Kaltsoyannis, J. Phys. Chem. C 126, 11426, 2022; Lukens et al., Chemical Science, 2023; and Itoh et al., Journal of Luminescence, 2009)."], "caution": "Some of these results are doubtful; see the notes after them.", "values": {"magnetic_order": "antiferromagnetic", "kind_of_order_is_decided_in_this_method": false, "net_moment_μB_per_formula_unit": 0.0, "site_moments_μB": {"Ce": [1.0, -1.0]}, "list_of_orders": [{"order": "the ground state's order (spins opposed in all of the Ce–Ce pairs at 5.93 Å and half at 8.40 Å)", "energy_meV_per_magnetic_atom": -0.6}, {"order": "spins opposed in half of the Ce–Ce pairs at 5.93 Å and none at 8.40 Å", "energy_meV_per_magnetic_atom": -0.4}, {"order": "spins opposed in half of the Ce–Ce pairs at 5.93 Å and all at 8.40 Å", "energy_meV_per_magnetic_atom": -0.4}, {"order": "spins opposed in 3/4 of the Ce–Ce pairs at 5.93 Å and half at 8.40 Å", "energy_meV_per_magnetic_atom": -0.2}, {"order": "parallel spins", "energy_meV_per_magnetic_atom": 0}]}, "structure": {"cell": {"a": 5.932, "b": 21.82, "c": 8.284}, "sites": [["Cs", "4c", 0, 0.3324, 0.25], ["Ce", "4c", 0, 0.097, 0.25], ["Br", "4a", 0, 0, 0], ["Br", "4c", 0, 0.5928, 0.25], ["Br", "8f", 0, 0.1869, 0.004]], "relaxed_in": "r²SCAN+U (U = 1 eV on Ce)", "starting_structure": "a calculated one from the Alexandria database"}, "ground_state": {"method": "r²SCAN+U", "program": "dft", "energy_above_hull_meV_per_atom": 55}, "notes_on_the_results": {"notes": ["By their coarse meshes of k-points, the list's energies can be several meV off.", "The lowest orders that were compared lie within 1 meV per magnetic atom of each other, so in this method the crystal would order only below about 10 K, if at all, unless other pairs of spins couple more strongly.", "The magnetic order is undecided, since the states that were compared may fill their orbitals differently. The values are for the one that ends lowest. Spins are opposed in all of the Ce–Ce pairs at 5.93 Å and in none at 8.28 Å. The spins form (110) layers 1.1 to 4.6 Å apart, two up and two down. The pairs that Br bridges at over 140° are Ce–Br–Ce at 5.93 Å (176 to 180°), all opposed.", "This is the lowest state found from ten collinear starts. The list's distances and energies, per Ce, are from rougher runs with fewer k-points, on the structure relaxed from parallel spins. With the full k-points, and relaxed only where that promised a gain, this state lies 196 meV per Ce below parallel spins. Relaxing this order promised next to no gain, so its structure is the one to which the parallel start relaxed. The list leaves out further states, from −0.1 up.", "In our runs on such 4f spins, the parallel order and the best opposed one mostly lie within a few meV, so a difference this large probably comes from another filling of the 4f orbitals. So the order is in doubt."]}}